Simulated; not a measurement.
{"series": "Responses to fields and strains: ZrO2 with n uncompensated anion vacancies, in a cell of 32 formula units, as a (001) film at -2% strain", "what_changes": "the number n", "about": "These values are gathered from the members' own records, and the series may have further members that aren't given here. A pair of members is compared in the methods that have both. The methods disagree on it if two put it in opposite orders, each by more than any stated margin, and it's otherwise too close to tell if one is within that margin. Signs are counted likewise. A percentage is null where the mean size is within the margin. Agreement between methods doesn't show that they're right.", "quantities": [{"quantity": "the polar phase's static permittivity normal to the film", "methods_and_checks": ["DFT, for one domain at 0 K, from structures that the learned potential PET-MAD proposed. Each functional has its own relaxations. Against measurements, the static permittivity of stress-free cells in r²SCAN+rVV10 had errors of −31 to +145% (8 values) in HfO2 and its alloys and −11 to +27% (6 values) in ZrO2 and its alloys."], "members": [{"member": "n = 0 (Zr32O64)", "r²SCAN+rVV10": 25.7, "r²SCAN": 26.4, "PBEsol": 26.4, "LDA": 24.9}, {"member": "n = 1 (Zr32O63)", "r²SCAN+rVV10": 26.0, "r²SCAN": 26.6, "PBEsol": 26.6, "LDA": 25.1}, {"member": "n = 2 (Zr32O62)", "r²SCAN+rVV10": 25.9, "r²SCAN": 26.4, "PBEsol": 26.4, "LDA": 25.0}], "agreement": {"margin": 0.3, "all methods": {"on_each_member's_sign": {"agree": 3, "disagree": 0}, "on_each_pair's_order": {"agree": 0, "disagree": 0, "too_close_to_tell": 3}}, "r²SCAN against r²SCAN+rVV10": {"on_each_member's_sign": {"agree": 3, "disagree": 0}, "on_each_pair's_order": {"agree": 0, "disagree": 0, "too_close_to_tell": 3}, "mean_difference": 0.6, "mean_absolute_difference_as_percent_of_the_mean_size": 2.3, "mean_absolute_difference_in_changes_between_members_as_percent_of_their_mean_size": null}, "PBEsol against r²SCAN+rVV10": {"on_each_member's_sign": {"agree": 3, "disagree": 0}, "on_each_pair's_order": {"agree": 0, "disagree": 0, "too_close_to_tell": 3}, "mean_difference": 0.6, "mean_absolute_difference_as_percent_of_the_mean_size": 2.3, "mean_absolute_difference_in_changes_between_members_as_percent_of_their_mean_size": null}, "LDA against r²SCAN+rVV10": {"on_each_member's_sign": {"agree": 3, "disagree": 0}, "on_each_pair's_order": {"agree": 0, "disagree": 0, "too_close_to_tell": 3}, "mean_difference": -0.867, "mean_absolute_difference_as_percent_of_the_mean_size": 3.4, "mean_absolute_difference_in_changes_between_members_as_percent_of_their_mean_size": null}}}, {"quantity": "the polar phase's e33, in C/m²", "methods_and_checks": ["DFT, for one domain at 0 K, from structures that the learned potential PET-MAD proposed. Each functional has its own relaxations. Signs are for an axis along the polarisation, as counted from the fluorite structure. This quantity wasn't checked against measurements in HfO2 or ZrO2."], "members": [{"member": "n = 0 (Zr32O64)", "r²SCAN+rVV10": -0.98, "r²SCAN": -0.76, "PBEsol": -0.9, "LDA": -1.19}, {"member": "n = 1 (Zr32O63)", "r²SCAN+rVV10": -1.22, "r²SCAN": -0.98, "PBEsol": -1.12, "LDA": -1.43}, {"member": "n = 2 (Zr32O62)", "r²SCAN+rVV10": -1.44, "r²SCAN": -1.18, "PBEsol": -1.33, "LDA": -1.64}], "agreement": {"margin": 0.015, "all methods": {"on_each_member's_sign": {"agree": 3, "disagree": 0}, "on_each_pair's_order": {"agree": 3, "disagree": 0}}, "r²SCAN against r²SCAN+rVV10": {"on_each_member's_sign": {"agree": 3, "disagree": 0}, "on_each_pair's_order": {"agree": 3, "disagree": 0}, "mean_difference": 0.24, "mean_absolute_difference_as_percent_of_the_mean_size": 19.8, "mean_absolute_difference_in_changes_between_members_as_percent_of_their_mean_size": 8.7}, "PBEsol against r²SCAN+rVV10": {"on_each_member's_sign": {"agree": 3, "disagree": 0}, "on_each_pair's_order": {"agree": 3, "disagree": 0}, "mean_difference": 0.0967, "mean_absolute_difference_as_percent_of_the_mean_size": 8.0, "mean_absolute_difference_in_changes_between_members_as_percent_of_their_mean_size": 6.5}, "LDA against r²SCAN+rVV10": {"on_each_member's_sign": {"agree": 3, "disagree": 0}, "on_each_pair's_order": {"agree": 3, "disagree": 0}, "mean_difference": -0.207, "mean_absolute_difference_as_percent_of_the_mean_size": 17.0, "mean_absolute_difference_in_changes_between_members_as_percent_of_their_mean_size": 2.2}}}, {"quantity": "the polar phase's d33 with its plane clamped, in pm/V", "methods_and_checks": ["DFT, for one domain at 0 K, from structures that the learned potential PET-MAD proposed. Each functional has its own relaxations. Signs are for an axis along the polarisation, as counted from the fluorite structure. This quantity wasn't checked against measurements in HfO2 or ZrO2."], "members": [{"member": "n = 0 (Zr32O64)", "r²SCAN+rVV10": -2.43, "r²SCAN": -1.87, "PBEsol": -2.28, "LDA": -2.91}, {"member": "n = 1 (Zr32O63)", "r²SCAN+rVV10": -3.13, "r²SCAN": -2.48, "PBEsol": -2.98, "LDA": -3.67}, {"member": "n = 2 (Zr32O62)", "r²SCAN+rVV10": -3.89, "r²SCAN": -3.14, "PBEsol": -3.72, "LDA": -4.49}], "agreement": {"margin": 0.05, "all methods": {"on_each_member's_sign": {"agree": 3, "disagree": 0}, "on_each_pair's_order": {"agree": 3, "disagree": 0}}, "r²SCAN against r²SCAN+rVV10": {"on_each_member's_sign": {"agree": 3, "disagree": 0}, "on_each_pair's_order": {"agree": 3, "disagree": 0}, "mean_difference": 0.653, "mean_absolute_difference_as_percent_of_the_mean_size": 20.7, "mean_absolute_difference_in_changes_between_members_as_percent_of_their_mean_size": 13.0}, "PBEsol against r²SCAN+rVV10": {"on_each_member's_sign": {"agree": 3, "disagree": 0}, "on_each_pair's_order": {"agree": 3, "disagree": 0}, "mean_difference": 0.157, "mean_absolute_difference_as_percent_of_the_mean_size": 5.0, "mean_absolute_difference_in_changes_between_members_as_percent_of_their_mean_size": 1.4}, "LDA against r²SCAN+rVV10": {"on_each_member's_sign": {"agree": 3, "disagree": 0}, "on_each_pair's_order": {"agree": 3, "disagree": 0}, "mean_difference": -0.54, "mean_absolute_difference_as_percent_of_the_mean_size": 17.1, "mean_absolute_difference_in_changes_between_members_as_percent_of_their_mean_size": 8.2}}}, {"quantity": "the tetragonal phase's static permittivity normal to the film, with its fourfold axis in the film's plane", "methods_and_checks": ["DFT, for one domain at 0 K, from structures that the learned potential PET-MAD proposed. Each functional has its own relaxations. Against measurements, the static permittivity of stress-free cells in r²SCAN+rVV10 had errors of −31 to +145% (8 values) in HfO2 and its alloys and −11 to +27% (6 values) in ZrO2 and its alloys."], "members": [{"member": "n = 0 (Zr32O64)", "r²SCAN+rVV10": 52.7, "r²SCAN": 59.8, "PBEsol": 56.1, "LDA": 45.2}, {"member": "n = 1 (Zr32O63)", "r²SCAN+rVV10": 53.4, "r²SCAN": 60.1, "PBEsol": 57.4, "LDA": 46.6}, {"member": "n = 2 (Zr32O62)", "r²SCAN+rVV10": 53.2, "r²SCAN": 59.7, "PBEsol": 57.6, "LDA": 47.1}], "agreement": {"margin": 0.5, "all methods": {"on_each_member's_sign": {"agree": 3, "disagree": 0}, "on_each_pair's_order": {"agree": 0, "disagree": 0, "too_close_to_tell": 3}}, "r²SCAN against r²SCAN+rVV10": {"on_each_member's_sign": {"agree": 3, "disagree": 0}, "on_each_pair's_order": {"agree": 0, "disagree": 0, "too_close_to_tell": 3}, "mean_difference": 6.77, "mean_absolute_difference_as_percent_of_the_mean_size": 12.7, "mean_absolute_difference_in_changes_between_members_as_percent_of_their_mean_size": null}, "PBEsol against r²SCAN+rVV10": {"on_each_member's_sign": {"agree": 3, "disagree": 0}, "on_each_pair's_order": {"agree": 1, "disagree": 0, "too_close_to_tell": 2}, "mean_difference": 3.93, "mean_absolute_difference_as_percent_of_the_mean_size": 7.4, "mean_absolute_difference_in_changes_between_members_as_percent_of_their_mean_size": null}, "LDA against r²SCAN+rVV10": {"on_each_member's_sign": {"agree": 3, "disagree": 0}, "on_each_pair's_order": {"agree": 1, "disagree": 0, "too_close_to_tell": 2}, "mean_difference": -6.8, "mean_absolute_difference_as_percent_of_the_mean_size": 12.8, "mean_absolute_difference_in_changes_between_members_as_percent_of_their_mean_size": null}}}, {"quantity": "the monoclinic phase's static permittivity normal to the film, with its long axis (when stress-free) along the film's normal and its twofold axis in the film's plane", "methods_and_checks": ["DFT, for one domain at 0 K, from structures that the learned potential PET-MAD proposed. Each functional has its own relaxations. Against measurements, the static permittivity of stress-free cells in r²SCAN+rVV10 had errors of −31 to +145% (8 values) in HfO2 and its alloys and −11 to +27% (6 values) in ZrO2 and its alloys."], "members": [{"member": "n = 0 (Zr32O64)", "r²SCAN+rVV10": 16.0, "r²SCAN": 16.2, "PBEsol": 16.4, "LDA": 15.6}, {"member": "n = 1 (Zr32O63)", "r²SCAN+rVV10": 16.0, "r²SCAN": 16.1, "PBEsol": 16.4, "LDA": 15.7}, {"member": "n = 2 (Zr32O62)", "note": "Its own record lists a doubt. In PBEsol and LDA the monoclinic phase's gap is under 0.6 eV, where a functional's error in the gap can weigh heavily on the responses.", "r²SCAN+rVV10": 16.2, "r²SCAN": 16.3, "PBEsol": 16.9, "LDA": 16.2}], "agreement": {"margin": 0.2, "all methods": {"on_each_member's_sign": {"agree": 3, "disagree": 0}, "on_each_pair's_order": {"agree": 0, "disagree": 0, "too_close_to_tell": 3}}, "r²SCAN against r²SCAN+rVV10": {"on_each_member's_sign": {"agree": 3, "disagree": 0}, "on_each_pair's_order": {"agree": 0, "disagree": 0, "too_close_to_tell": 3}, "mean_difference": 0.133, "mean_absolute_difference_as_percent_of_the_mean_size": 0.8, "mean_absolute_difference_in_changes_between_members_as_percent_of_their_mean_size": null}, "PBEsol against r²SCAN+rVV10": {"on_each_member's_sign": {"agree": 3, "disagree": 0}, "on_each_pair's_order": {"agree": 0, "disagree": 0, "too_close_to_tell": 3}, "mean_difference": 0.5, "mean_absolute_difference_as_percent_of_the_mean_size": 3.1, "mean_absolute_difference_in_changes_between_members_as_percent_of_their_mean_size": null}, "LDA against r²SCAN+rVV10": {"on_each_member's_sign": {"agree": 3, "disagree": 0}, "on_each_pair's_order": {"agree": 0, "disagree": 0, "too_close_to_tell": 3}, "mean_difference": -0.233, "mean_absolute_difference_as_percent_of_the_mean_size": 1.5, "mean_absolute_difference_in_changes_between_members_as_percent_of_their_mean_size": null}}}]}